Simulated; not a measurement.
{"formula": "BaWN3", "space_group": "C2", "property": "orbital make-up of the electronic states", "method": {"name": "r²SCAN, with Löwdin's projections of the states", "program": "our DFT code", "known_error": "In our tests on 61 crystals, our DFT code and VASP agreed within 0.05 eV on a centre and 1 point on a share nine times in ten, but another choice of orbitals often changes a share by 10 to 60% of itself, and typically moves a centre by 0.1 eV, or by 0.3 for an early metal's d and 0.7 for a metal's p."}, "notes": ["Our DFT code projects the states on free atoms' orbitals, made orthogonal by Löwdin's method, and our own script averages over energy, so counts and shares are approximate.", "A shell's centre is the mean energy of the middle 80% of its filled states, over all its element's atoms, and its marks are the means around their 10% and 90% points. Its count includes its share of the bonds, so a formally empty shell has one too.", "What a shell has below the lowest energy that is counted, as in the 2s bands of N, O and F, is left out, so its count can be short.", "Energies are from the valence-band top, and states are counted down to −12 eV, or −17 for Ba 5p. A shell may have gaps between its marks, so its centre is a mean and needn't be a level. Weight in a distant band can pull a mark far out, and the centre too.", "The shares of the highest filled and the lowest empty state are means over any states that are degenerate with them. Those within 0.3 eV can differ, since a flatter band nearby can outweigh that state.", "The rest of the states lies in shells that aren't named, such as most elements' outer s, or in no orbital, as between the atoms. Most metals' empty p shells aren't projected on, so their neighbours' counts and shares take in part of that weight.", "The empty d shell of Ba is projected on for the shares, and not for the counts.", "The d shell of Ba is wide enough to take in part of the neighbours' states, so its weight in the filled states can be too high.", "These states are calculated without spin–orbit coupling, which would split Ba 5p and W 5d."], "caution": "The crystal's structure or ground state is in some doubt; see the notes after the results.", "values": {"filled_shells": {"Ba 5p": {"electrons_per_atom": 6.0, "centre_eV": -12.65, "lower_mark_eV": -13.8, "upper_mark_eV": -11.9}, "W 5d": {"electrons_per_atom": 3.7, "centre_eV": -4.15, "lower_mark_eV": -6.7, "upper_mark_eV": -1.5}, "N 2p": {"electrons_per_atom": 4.0, "centre_eV": -3.44, "lower_mark_eV": -6.3, "upper_mark_eV": -0.8}}, "shares_within_0.3_eV_of_the_valence_band_top_percent": {"N 2p": 76, "W 5d": 12, "Ba 5d": 6, "the rest": 5}, "shares_within_0.3_eV_of_the_conduction_band_bottom_percent": {"W 5d": 64, "Ba 5d": 16, "N 2p": 9, "the rest": 11}, "shares_of_the_highest_filled_state_percent": {"N 2p": 82, "W 5d": 9, "Ba 5d": 5, "the rest": 4}, "shares_of_the_lowest_empty_state_percent": {"W 5d": 66, "Ba 5d": 22, "N 2p": 6, "the rest": 7}}, "structure": {"cell": {"a": 7.617, "b": 11.19, "c": 5.5, "beta": 128.35}, "sites": [["Ba", "4c", 0.2386, 0, 0.4746], ["W", "4c", 0.1869, 0.2651, 0.9206], ["N", "2a", 0, 0.1857, 0], ["N", "2b", 0, 0.3172, 0.5], ["N", "4c", 0.0985, 0.6628, 0.0277], ["N", "4c", 0.1825, 0.8993, 0.8726]], "relaxed_in": "r²SCAN", "starting_structure": "a calculated one from the Alexandria database"}, "ground_state": {"method": "r²SCAN", "program": "our DFT code", "energy_above_hull_meV_per_atom": 77, "magnetic_order": "none"}, "notes_on_the_results": {"notes": ["The highest energy at which Ba 5p holds most of the states is −12.04 eV, and the next band begins 0.30 eV above that.", "The remaining notes are on the crystal's structure and ground state.", "Another structure of this formula, one from the Materials Project in space group P2_1/c, lies 40 meV per atom below the crystal.", "At its size, the gap in r²SCAN is typically 20 to 40% too narrow, by our tests, and can be under half the real one."]}, "run_times": {"this_property": ["Our DFT code, r²SCAN single point with density of states, 2 runs (10 atoms, 5×5×5 k-mesh, 12×12×12 k-mesh for the density of states): 52 to 56 s each on 16 vCPUs (Intel Xeon).", "Of these, the runs added for the analysis of the shells (methods run: r²SCAN) used 14 vCPU-minutes.", "Of these, the runs added for the analysis of the band edges (methods run: r²SCAN) used 15 vCPU-minutes.", "A calculation may also rest on runs that weren't added for it."]}}